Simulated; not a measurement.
{"formula": "LaCuMnSe3", "space_group": "P2_1/m", "property": "relaxed structure and formation energy", "method": {"name": "r²SCAN", "program": "dft", "known_error": "On compounds other than oxides and halides in our tests, it missed measured formation enthalpies by 0.06 eV per atom and volumes by 1.6% on average. Its competing phases and elements may have used any of our builds. Put on one zero, their energies agreed within 0.13 meV per atom in nine of ten, but about one magnetic run in fifty ended in another state."}, "notes": ["A learned potential took the relaxation's first steps, and DFT finished it. No distortion of lower symmetry was looked for, except any that an order of spins or orbitals brings, so the crystal may be unstable against one.", "The hull is built from a list of measured and predicted phases of these elements, in the same method. Most of those were relaxed by a learned potential and then loosely by DFT, which in a few left the potential's cell as it was.", "In our tests the cohesive energies of 22 transition metals missed by 0.4 eV per atom on average, and a compound carries its elements' errors in proportion.", "A label such as Se1 counts that element's sites, in the structure's order.", "Our list of phases has no other structure of this formula, so none was compared.", "Its gap is called direct or indirect in the zone of the magnetic cell, which is twice as large as the crystal's primitive cell and folds its bands.", "r²SCAN can choose the wrong magnetic order, or give one to a crystal that really has none."], "caution": "Some of these results are doubtful; see the notes after them.", "structure": {"cell": {"a": 7.999, "b": 4.011, "c": 8.756, "beta": 103.53}, "sites": [["La", "2e", 0.1911, 0.25, 0.244], ["Cu", "2e", 0.0772, 0.25, 0.5791], ["Mn", "2e", 0.6646, 0.25, 0.1546], ["Se", "2e", 0.1014, 0.25, 0.8641], ["Se", "2e", 0.5657, 0.25, 0.8433], ["Se", "2e", 0.7589, 0.25, 0.4765]], "relaxed_in": "r²SCAN", "before_relaxation": {"source": "a calculated one from the Alexandria database", "space_group": "P2_1/m", "cell": {"a": 7.94, "b": 4.016, "c": 8.799, "beta": 103.47}, "sites": [["La", "2e", 0.1925, 0.25, 0.2458], ["Cu", "2e", 0.0804, 0.25, 0.5826], ["Mn", "2e", 0.667, 0.25, 0.1553], ["Se", "2e", 0.1006, 0.25, 0.8665], ["Se", "2e", 0.5649, 0.25, 0.8451], ["Se", "2e", 0.7547, 0.25, 0.4763]]}}, "values": {"formation_energy_eV_per_atom": -1.319, "energy_above_hull_meV_per_atom": 24, "cohesive_energy_eV_per_atom": 4.42, "band_gap_eV": 1.01, "gap_is_direct": false, "least_direct_gap_eV": 1.03, "density_g_per_cm3": 6.01, "volume_Å3_per_atom": 22.76, "magnetic_order": "antiferromagnetic", "kind_of_order_is_decided_in_this_method": true, "net_moment_μB_per_formula_unit": 0.0, "dimensions_of_bonding": 3, "is_polar": false, "nearest_neighbours_Å": {"Cu–Se": 2.46, "Mn–Se": 2.65, "La–Se": 3.01}, "neighbours": {"La": "7 Se at 3.01 to 3.23 Å, 3 Cu (1 at 3.27 and 2 at 3.55 Å) and 2 La at 4.01 Å", "Cu": "4 Se (1 at 2.46, 1 at 2.49 and 2 at 2.51 Å), 2 Cu at 2.58 Å and 1 La at 3.27 Å [CuSe₄ tetrahedron, angles 101 to 118°]", "Mn": "6 Se at 2.65 to 2.77 Å [MnSe₆ octahedron, angles 86 to 95°]", "Se1": "1 Cu at 2.46 Å, 2 Mn at 2.77 Å and 3 La (2 at 3.06 and 1 at 3.23 Å)", "Se2": "3 Mn (1 at 2.65 and 2 at 2.73 Å) and 2 La at 3.01 Å", "Se3": "3 Cu (1 at 2.49 and 2 at 2.51 Å), 1 Mn at 2.74 Å and 2 La at 3.12 Å"}, "shortest_distances_of_other_pairs_Å": {"Cu–Mn": 3.39, "Mn–Mn": 3.87}, "lowest_mixture_of_other_formulas": [{"formula": "LaCuSe2", "space_group": "P2_1/c", "share_of_atoms": 0.667, "formation_energy_eV_per_atom": -1.544, "structure_is_from": "the Materials Project"}, {"formula": "MnSe", "space_group": "F-43m", "share_of_atoms": 0.333, "formation_energy_eV_per_atom": -0.94, "structure_is_from": "the Materials Project"}], "energy_above_that_mixture_meV_per_atom": 24}, "notes_on_the_results": {"notes": ["Through its 7 Se, La shares faces with 2 La, edges with 2 La, 3 Cu and 4 Mn, and corners with 3 Cu and 6 Mn. Through its 4 Se, Cu shares edges with 3 La, 2 Cu and 2 Mn, and corners with 3 La, 2 Cu (Cu–Se–Cu 106°) and 1 Mn. Through its 6 Se, Mn shares edges with 4 La, 2 Cu and 4 Mn, and corners with 6 La and 1 Cu.", "The formation energy is relative to double hcp La, fcc Cu, antiferromagnetic δ-Mn (lower in r²SCAN than its usual form) and trigonal Se.", "The MnSe in the mixture lies 40 meV per atom below its usual form, which is in space group Fm-3m (COD 1541251).", "Without a U, the gap in r²SCAN of a compound with moments on an open d shell can be several times too narrow."]}, "run_times": {"relaxation_and_ground_state": ["The learned potential PET-OMat, first guess at the structure, which DFT may not use (12 atoms): 11 s on 4 vCPUs (AMD EPYC).", "r²SCAN single point, 6 runs (12 atoms, spin-polarised): from 17 s (36 k-points) to 32 s (72 k-points, light settings) on 4 vCPUs (AMD EPYC), summing to 2.5 min.", "r²SCAN single point, 11 runs (spin-polarised): from 14 s (24 atoms, 40 k-points, light settings) to 36 s (24 atoms, 80 k-points) on 16 vCPUs (AMD EPYC), summing to 3.8 min.", "r²SCAN relaxation (12 atoms, 72 k-points, spin-polarised, 6 steps): 23 s on 16 vCPUs (AMD EPYC).", "r²SCAN single point with band energies, 2 runs (24 atoms, 80 k-points, spin-polarised): 42 s (bands at 14 k-points) and 78 s (bands at 78 k-points) on 16 vCPUs (AMD EPYC).", "Together these used 1.8 vCPU-hours."]}}